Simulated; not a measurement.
{"formula": "SrIn2UBr8", "space_group": "P-1", "property": "electric field gradients and quadrupole couplings", "method": {"name": "r²SCAN+U (U = 1 eV on uranium)", "program": "dft", "known_error": "In our tests on 74 crystals, none a known magnet or with a U, 83 quadrupole couplings lay typically 10% from the measured ones, but small ones can be far off, and in four salts with nearly degenerate d orbitals Fe's Mössbauer splittings were mostly 1.6 to 3 times too large."}, "notes": ["The gradients are for atoms at rest. Vzz is the tensor's principal value of largest size. A coupling is the size of eQVzz/h, for the isotope's tabulated quadrupole moment Q (Stone, IAEA, INDC(NDS)-0833, 2021). A site's number counts its element's sites in the structure's order.", "Spin–orbit coupling is left out, which can move the gradients at and beside In and U. In our tests it moved some heavy elements' by next to nothing, and Bi's in Bi₂Se₃ by over half.", "The gradients are those of the magnetic state, whose order, uneven filling of the orbitals or slight distortion can give a site a gradient or an asymmetry that the structure's symmetry forbids. Where it makes a site's atoms differ, the largest is given. An NQR line leaves out the hyperfine field of that order, which would split it.", "The remaining notes are on the crystal's structure and ground state.", "The ground state's moments on uranium are the spins alone, without the orbital moments that spin–orbit coupling brings. The real moments on uranium, and their order, may be quite different, or they may vanish.", "In our tests on UO₂, CeO₂ and CeF₃, the gap in r²SCAN+U was about 1 to 3 eV too narrow (against the measured gaps in Chen and Kaltsoyannis, J. Phys. Chem. C 126, 11426, 2022; Lukens et al., Chemical Science, 2023; and Itoh et al., Journal of Luminescence, 2009).", "r²SCAN+U can choose the wrong magnetic order, or give one to a crystal that really has none."], "caution": "Some of these results are doubtful; see the notes after them.", "structure": {"cell": {"a": 7.344, "b": 7.836, "c": 8.956, "alpha": 74.84, "beta": 73.82, "gamma": 75.02}, "sites": [["Sr", "1a", 0, 0, 0], ["In", "2i", 0.4478, 0.3833, 0.2673], ["U", "1b", 0, 0, 0.5], ["Br", "2i", 0.1591, 0.6408, 0.5624], ["Br", "2i", 0.2241, 0.6189, 0.0211], ["Br", "2i", 0.2514, 0.0673, 0.6577], ["Br", "2i", 0.262, 0.0526, 0.1977]], "relaxed_in": "r²SCAN+U (U = 1 eV on uranium)", "starting_structure": "a calculated one from the Alexandria database"}, "values": {"sites": {"Sr": {"Vzz_1e21_V_per_m2": 4.55, "asymmetry": 0.91, "isotope": "87Sr", "quadrupole_coupling_size_MHz": 33.5, "highest_NQR_line_MHz": 5.2}, "In": {"Vzz_1e21_V_per_m2": 7.23, "asymmetry": 0.71, "isotope": "115In", "quadrupole_coupling_size_MHz": 135, "highest_NQR_line_MHz": 21.6}, "U": {"Vzz_1e21_V_per_m2": null}, "Br1": {"Vzz_1e21_V_per_m2": 8.36, "asymmetry": 0.33, "Vzz_axis": "towards a neighbouring U", "isotope": "79Br", "quadrupole_coupling_size_MHz": 62.4, "highest_NQR_line_MHz": 31.8}, "Br2": {"Vzz_1e21_V_per_m2": -8.71, "asymmetry": 0.11, "Vzz_axis": "at 67° to its shortest bond (to Sr)", "isotope": "79Br", "quadrupole_coupling_size_MHz": 65.0, "highest_NQR_line_MHz": 32.6}, "Br3": {"Vzz_1e21_V_per_m2": 7.04, "asymmetry": 0.96, "Vzz_axis": "towards a neighbouring U", "isotope": "79Br", "quadrupole_coupling_size_MHz": 52.5, "highest_NQR_line_MHz": 30.0}, "Br4": {"Vzz_1e21_V_per_m2": -10.1, "asymmetry": 0.48, "Vzz_axis": "at 89° to its shortest bond (to U)", "isotope": "79Br", "quadrupole_coupling_size_MHz": 75.4, "highest_NQR_line_MHz": 39.1}}}, "ground_state": {"method": "r²SCAN+U", "program": "dft", "energy_above_hull_meV_per_atom": 69, "magnetic_order": "ferromagnetic", "kind_of_order_is_decided_in_this_method": false}, "notes_on_the_results": {"notes": ["In 10²¹ V/m², Vzz comes out as −4.57 (asymmetry 0.23) at U. That isn't given as a value, since the f shell may be partly filled, and this calculation can't be relied on for which of its orbitals are filled.", "By Löwdin's projections, Br1's p orbital along the axis of Vzz holds 1.67 electrons, and the two across it 1.79 each on average; Br2's p orbital along the axis of Vzz holds 1.88 electrons, and the two across it 1.77 each on average; Br4's p orbital along the axis of Vzz holds 1.85 electrons, and the two across it 1.75 each on average. These counts move charge from anions to cations, so they compare only between sites with like neighbours, and to about 0.03 electron. In our tests an imbalance of under 0.2 electron followed the gradient poorly.", "Where the asymmetry is near 1, Vzz's sign and axis say little.", "The remaining notes are on the crystal's structure and ground state.", "The crystal's relaxation moved far from the starting structure.", "The crystal's relaxation began in space group P2/m with 12 atoms in the primitive cell, and didn't keep that symmetry.", "The magnetic order is undecided, since the lowest states are too close to rank with confidence.", "The electrons with a U may settle in several states, and this is the lowest that a search found in this cell. An order of f orbitals can distort a crystal far more here than it really does."]}, "run_times": {"this_property": ["r²SCAN+U single point with electric field gradients (12 atoms, 96 k-points, spin-polarised): 72 s on 16 vCPUs (Intel Xeon).", "r²SCAN+U single point (12 atoms, 96 k-points, spin-polarised): 81 s on 16 vCPUs (Intel Xeon).", "Together these used 41 vCPU-minutes."]}}